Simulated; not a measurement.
{"formula": "NaGdCu6O8", "space_group": "Pm-3", "property": "orbital make-up of the electronic states", "method": {"name": "r²SCAN+U (U = 3 eV on Cu), with Löwdin's projections of the states", "program": "our DFT code", "known_error": "In our tests on eleven compounds of Cr to Ni, VASP's U, which acts on other orbitals than our DFT code's, gave the d states 1 to 9 points more of the valence edge, in one made the lowest empty state another band's, and moved the d states' centre up by up to 0.4 eV and the anion's p down by up to 0.6 in the five where those were compared, while another choice of orbitals often changes a share by 10 to 60% of itself."}, "notes": ["Our DFT code projects the states on free atoms' orbitals, made orthogonal by Löwdin's method, and our own script averages over energy, so counts and shares are approximate.", "A shell's centre is the mean energy of the middle 80% of its filled states, over all its element's atoms, and its marks are the means around their 10% and 90% points. Its count includes its share of the bonds, so a formally empty shell has one too.", "What a shell has below the lowest energy that is counted, as in the 2s bands of N, O and F, is left out, so its count can be short.", "r²SCAN puts Gd's filled 4f states about 3 eV too high, and its empty ones too low.", "Energies are from the valence-band top, and states are counted down to −12 eV. A shell may have gaps between its marks, so its centre is a mean and needn't be a level. Weight in a distant band can pull a mark far out, and the centre too.", "The U lowers the filled states of the shell that it acts on and raises the empty ones, so these figures depend on its size.", "The shares of the highest filled and the lowest empty state are means over any states that are degenerate with them. Those within 0.3 eV can differ, since a flatter band nearby can outweigh that state.", "The rest of the states lies in shells that aren't named, such as most elements' outer s, or in no orbital, as between the atoms. Most metals' empty p shells aren't projected on, so their neighbours' counts and shares take in part of that weight.", "The d shell of Gd is wide enough to take in part of the neighbours' states, so its weight in the filled states can be too high.", "These states are calculated without spin–orbit coupling, which would split Gd 4f.", "The remaining notes are on the crystal's structure and ground state.", "In our tests on ten oxides and oxychlorides of divalent Cu, the gap in r²SCAN with a U missed measured ones by 0.4 eV on average, and was from 1.0 too narrow to 0.4 too wide.", "r²SCAN+U can choose the wrong magnetic order, or give one to a crystal that really has none."], "caution": "The crystal's structure or ground state is in some doubt; see the notes after the results.", "structure": {"cell": {"a": 5.556}, "sites": [["Na", "1a", 0, 0, 0], ["Gd", "1b", 0.5, 0.5, 0.5], ["Cu", "6f", 0.2418, 0, 0.5], ["O", "8i", 0.2531, 0.2531, 0.2531]], "relaxed_in": "r²SCAN+U (U = 3 eV on Cu)", "starting_structure": "a calculated one, made by putting other elements into a structure from the Materials Project or the Crystallography Open Database and relaxing it with the learned potential PET-OMat"}, "values": {"filled_shells": {"Gd 5d": {"electrons_per_atom": 1.3, "centre_eV": -4.06, "lower_mark_eV": -6.5, "upper_mark_eV": -1.8}, "Gd 4f": {"electrons_per_atom": 7.1, "centre_eV": -2.73, "lower_mark_eV": -3.2, "upper_mark_eV": -2.0}, "Cu 3d": {"electrons_per_atom": 9.3, "centre_eV": -4.22, "lower_mark_eV": -6.0, "upper_mark_eV": -2.3}, "O 2p": {"electrons_per_atom": 5.1, "centre_eV": -3.3, "lower_mark_eV": -6.2, "upper_mark_eV": -1.0}}, "shares_within_0.3_eV_of_the_valence_band_top_percent": {"O 2p": 69, "Cu 3d": 26, "the rest": 4}, "shares_within_0.3_eV_of_the_conduction_band_bottom_percent": {"Cu 3d": 62, "O 2p": 27, "the rest": 10}, "shares_of_the_highest_filled_state_percent": {"O 2p": 72, "Cu 3d": 25, "the rest": 2}, "shares_of_the_lowest_empty_state_percent": {"Cu 3d": 65, "O 2p": 21, "the rest": 13}}, "ground_state": {"method": "r²SCAN+U", "program": "our DFT code", "energy_above_hull_meV_per_atom": 20, "magnetic_order": "antiferromagnetic"}, "notes_on_the_results": {"notes": ["The remaining notes are on the crystal's structure and ground state.", "In its magnetic order, a distortion strains the crystal by up to 0.5% and shifts atoms by up to 0.04 Å, which is averaged out in the structure that is given.", "The electrons with a U may settle in several states, and this is the lowest that a search found in this cell."]}, "run_times": {"this_property": ["Our DFT code, r²SCAN+U single point with density of states (32 atoms, 96 k-points, 490-point k-mesh for the density of states, spin-polarised): 25 min on 16 vCPUs (Intel Xeon)."]}}